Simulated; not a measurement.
{"formula": "Fe12O13", "space_group": "P1", "property": "effective masses", "method": {"name": "r²SCAN+U without spin–orbit coupling or phonons, as the bare bands' conductivity masses, averaged over each edge's carriers at 300 K", "program": "The DFT code and BoltzTraP2 26.3.1"}, "notes": ["A carrier's mass is the harmonic mean over directions.", "The distance to the next band is the least at one k-point, among the states within 0.1 eV of the edge.", "The moments are held in their order, which a real crystal may have lost at 300 K. Another order, even of nearly the same energy, can halve or double a heavy mass.", "Values are capped at 50 mₑ. A heavier mass is only rough, and the interpolation's noise can make it far too light.", "The calculated cell is nearly 26 copies of a smaller one. That folds the bands, so the next band can be the same one, brought from another wavevector.", "These masses can depend strongly on the U, and with the same U two codes differed by a quarter in one of our tests. Real carriers in such a crystal may hop as small polarons, which are left out.", "The remaining notes are on the crystal's structure and ground state.", "In our tests on oxides, the gap in r²SCAN with a U missed measured ones by 0.5 eV on average, and was about as often too wide as too narrow.", "r²SCAN+U can choose the wrong magnetic order, or give one to a crystal that really has none.", "With a U, an order of the d orbitals can distort a crystal far more than it really does."], "caution": "Some of these results are doubtful; see the notes after them.", "values": {"electron_mass_mₑ": "over 50", "electron_masses_by_direction_mₑ": {"at 2° from [110]": "over 50", "at 16° from [011]": "over 50", "at 17° from [1−11]": "over 50"}, "electron_density_of_states_mass_mₑ": 28, "effective_density_of_conduction_states_at_300_K_per_cm3": 3.7e+21, "distance_to_the_next_conduction_band_of_its_spin_eV": 0.02, "hole_mass_mₑ": "over 50", "hole_masses_by_direction_mₑ": {"at 13° from [10−1]": "over 50", "at 14° from the normal to the ac plane": "over 50", "at 5° from [101]": "over 50"}, "hole_density_of_states_mass_mₑ": 26, "effective_density_of_valence_states_at_300_K_per_cm3": 3.3e+21, "distance_to_the_next_valence_band_of_its_spin_eV": 0.01}, "structure": {"cell": {"a": 6.776, "b": 6.827, "c": 6.834, "alpha": 107.2, "beta": 107.36, "gamma": 107.53}, "sites": [["Fe", "1a", 0, 0, 0], ["Fe", "1a", 0.0563, 0.6989, 0.2252], ["Fe", "1a", 0.1455, 0.3839, 0.4502], ["Fe", "1a", 0.2279, 0.0791, 0.6751], ["Fe", "1a", 0.3179, 0.7745, 0.9189], ["Fe", "1a", 0.3955, 0.4783, 0.1472], ["Fe", "1a", 0.4749, 0.164, 0.3726], ["Fe", "1a", 0.5412, 0.8455, 0.5858], ["Fe", "1a", 0.6141, 0.5452, 0.8328], ["Fe", "1a", 0.6907, 0.2227, 0.0649], ["Fe", "1a", 0.847, 0.6369, 0.5278], ["Fe", "1a", 0.9263, 0.3083, 0.7537], ["O", "1a", 0.0454, 0.3387, 0.0867], ["O", "1a", 0.1361, 0.0648, 0.3274], ["O", "1a", 0.1979, 0.7221, 0.5755], ["O", "1a", 0.2834, 0.4331, 0.801], ["O", "1a", 0.343, 0.1141, 0.0407], ["O", "1a", 0.3943, 0.8178, 0.2581], ["O", "1a", 0.4953, 0.4923, 0.4793], ["O", "1a", 0.5582, 0.188, 0.6964], ["O", "1a", 0.6636, 0.9051, 0.9264], ["O", "1a", 0.725, 0.5464, 0.1689], ["O", "1a", 0.8016, 0.2975, 0.4363], ["O", "1a", 0.9145, 0.9682, 0.674], ["O", "1a", 0.9534, 0.671, 0.8847]], "relaxed_in": "r²SCAN+U (U = 2.5 eV on Fe)", "starting_structure": "a calculated one from the Materials Project"}, "ground_state": {"method": "r²SCAN+U", "program": "dft", "energy_above_hull_meV_per_atom": 31, "magnetic_order": "antiferromagnetic"}, "notes_on_the_results": {"notes": ["Electrons: 100 mₑ at 2° from [110], 570 at 16° from [011] and 600 at 17° from [1−11], with a harmonic mean of 230. Their density-of-states mass, with all bands and valleys, is 28.0 mₑ. At the edge's own wavevector, the next band of its spin lies 0.06 eV higher. Among the states within 0.1 eV of the edge, that vertical distance falls to about 0.02 eV.", "Holes: 87 mₑ at 13° from [10−1], 280 at 14° from the normal to the ac plane and 920 at 5° from [101], with a harmonic mean of 190. Their density-of-states mass, with all bands and valleys, is 26.1 mₑ. At the edge's own wavevector, the next band of its spin lies 0.04 eV lower. Among the states within 0.1 eV of the edge, that vertical distance falls to about 0.01 eV.", "The remaining notes are on the crystal's structure and ground state.", "The crystal's relaxation began in space group R-3 with 25 atoms in the primitive cell, and didn't keep that symmetry.", "The lowest calculated mixture of competing phases rests on the fitted energy of Fe, with which that metal's compounds are usually off by 0.1 eV for each of its atoms, and seldom by over 0.3. Alloys and other metal-rich compounds of Fe are left out in r²SCAN+U, and one of them might lower the mixture."], "on_the_method": {"known_error": "We have no test on magnets or on bands as narrow as its electrons' and holes', whose masses depend strongly on the functional and the U, and whose real carriers often hop as small polarons."}}, "run_times": {"this_property": ["r²SCAN+U single point with band energies, 7 runs (50 atoms, 90 k-points, spin-polarised): from 2.4 min (bands at 40 k-points) to 7.2 min (bands at 160 k-points) on 16 vCPUs (AMD EPYC), summing to 34 min.", "BoltzTraP2, band interpolation and Boltzmann transport (50 atoms, 32 bands, 56 irreducible k-points): 10 s on 4 vCPUs (AMD EPYC).", "Together these used 9.0 vCPU-hours."]}}